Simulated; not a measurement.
{"formula": "Cs2NaZrBr6", "space_group": "Fm-3m", "property": "refractive index and optical absorption", "method": {"name": "r²SCAN+rVV10 by independent particles, moved to HSE06's gap, without excitons, local fields, phonons or spin–orbit coupling", "program": "dft", "known_error": "We have no test on magnets, and in our tests on 54 other crystals with direct gaps over 1.2 eV, it missed the refractive index measured below the gap by 3% on average."}, "notes": ["The onsets share the error of HSE06's gap. We have no test on such magnets, and in our tests on 44 magnetic insulators of 3d metals HSE06 missed the measured gap by 0.7 eV on average.", "The remaining notes are on the crystal's structure and ground state.", "Without a U, the gap in r²SCAN+rVV10 of a compound with moments on an open d shell can be several times too narrow.", "r²SCAN+rVV10 can choose the wrong magnetic order, or give one to a crystal that really has none."], "caution": "Some of these results are doubtful; see the notes after them.", "values": {"refractive_index_at_long_wavelengths": 1.84, "electronic_permittivity": 3.38, "refractive_index_at_589_nm": 1.71, "abbe_number": null, "onset_of_direct_absorption_at_1_per_μm_eV": 1.62, "onset_above_band_gap_eV": 0.18, "onset_of_direct_absorption_at_10_per_μm_eV": 1.67, "direct_absorption_at_589_nm_per_μm": 5.0, "efficiency_of_an_ideal_solar_cell_0.5_μm_thick_by_direct_absorption_percent": 10.1}, "structure": {"cell": {"a": 11.066}, "sites": [["Cs", "8c", 0.25, 0.25, 0.25], ["Na", "4a", 0, 0, 0], ["Zr", "4b", 0.5, 0.5, 0.5], ["Br", "24e", 0.2567, 0, 0]], "relaxed_in": "r²SCAN+rVV10", "starting_structure": "a calculated one from the Alexandria database"}, "ground_state": {"method": "r²SCAN+rVV10", "program": "dft", "energy_above_hull_meV_per_atom": 31, "magnetic_order": "antiferromagnetic"}, "notes_on_the_results": {"notes": ["Every transition is moved up by 0.97 eV, which makes the least direct gap 1.46 eV, as in HSE06. The band gap in HSE06 is 1.44 eV, and without phonons nothing is absorbed between the two.", "The transition across r²SCAN+rVV10's least direct gap is forbidden or nearly so: its Kane energy 2|p|²/m is under 0.01 eV. No transition at that point up to 3.0 eV higher has a mean Kane energy of 1 eV.", "Some polarisation reaches 1 per μm at 1.58 eV, and at 1.68 eV all of them do, a spread of 0.09 eV.", "Up to 8 eV, the mean ε₂, smoothed by 0.1 eV, has peaks of 0.89 at 1.7 eV, 0.34 at 2.1 eV, 0.15 at 2.9 eV and 2.5 at 5.6 eV.", "Light of 589 nm lies above the direct gap, so the index there is the real part of a complex one, which we haven't tested and which can change fast with the wavelength. The mean index rises by 0.0550 from 656 to 486 nm, for an Abbe number of 12.6, which doesn't count, since the crystal absorbs at or near those wavelengths.", "Sunlight (AM1.5G) offers 31.4 mA/cm² above the band gap of 1.44 eV, of which a film 500 nm thick on a mirror, with no reflection at its front, absorbs 9.9. With only the radiative loss of a perfect absorber with that gap, a film's efficiency would be 10.1%. That is as uncertain as the absorption near the edge.", "The shift exceeds the gap that it corrects, so the strength of the absorption near the edge is uncertain. Where that absorption is strong, the index is uncertain too, even at long wavelengths. In a magnet one shift for all transitions is crude, and those within an ion's own shell, which colour many such crystals, are missing. Its magnetic order, with its orbitals, has less symmetry than the given structure, and so adds to any difference between polarisations. Domains, or warmth, would average that part out.", "The order of its spins splits polarisations that the given structure makes alike, so the spread of the onsets is unsure, and the birefringence may owe something to that order.", "The remaining notes are on the crystal's structure and ground state.", "A distortion to a lower symmetry strains the crystal by up to 1.0% and shifts atoms by up to 0.02 Å, which is averaged out in the structure that is given."]}, "run_times": {"this_property": ["HSE06 single point with band energies (20 atoms, 15 k-points, bands at 7 k-points, spin-polarised): 2.0 min on 32 vCPUs (Intel Xeon).", "r²SCAN+rVV10 single point with independent-particle optics (20 atoms, 64 k-points, 207 bands, k·p interpolation between the k-points, spin-polarised): 2.0 min on 16 vCPUs (Intel Xeon).", "r²SCAN+rVV10 single point with independent-particle optics (20 atoms, 64 k-points, 1 k-point for the optics, 37 empty bands, spin-polarised): 2.0 min on 16 vCPUs (Intel Xeon).", "Together these used 2.2 vCPU-hours."]}}